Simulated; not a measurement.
{"formula": "SrPd2Ge2", "space_group": "P4/nmm", "property": "orbital make-up of the electronic states", "method": {"name": "r²SCAN, with Löwdin's projections of the states", "program": "our DFT code", "known_error": "In our tests on 61 crystals, our DFT code and VASP agreed within 0.05 eV on a centre and 1 point on a share nine times in ten, but another choice of orbitals often changes a share by 10 to 60% of itself, and typically moves a centre by 0.1 eV, or by 0.3 for an early metal's d and 0.7 for a metal's p."}, "notes": ["Our DFT code projects the states on free atoms' orbitals, made orthogonal by Löwdin's method, and our own script averages over energy, so counts and shares are approximate.", "A shell's centre is the mean energy of the middle 80% of its filled states, over all its element's atoms, and its marks are the means around their 10% and 90% points. Its count includes its share of the bonds, so a formally empty shell has one too.", "Energies are from the Fermi level, and states are counted down to −12 eV, or −17 for Ge 4s and Ge 4p. A shell may have gaps between its marks, so its centre is a mean and needn't be a level. Weight in a distant band can pull a mark far out, and the centre too.", "Densities of states are of both spins, and are converged to about 5%, except beside narrow peaks and in dips. Those at the Fermi level are averaged over about 0.1 eV, so beside a steep edge they take in its tail.", "The rest of the states lies in shells that aren't named, such as most elements' outer s, or in no orbital, as between the atoms. Most metals' empty p shells aren't projected on, so their neighbours' counts and shares take in part of that weight.", "The empty d shell of Sr is projected on for the shares, and not for the counts.", "The d shell of Sr is wide enough to take in part of the neighbours' states, so its weight at the Fermi level can be too high."], "caution": "The crystal's structure or ground state is in some doubt; see the notes after the results.", "values": {"filled_shells": {"Pd 4d": {"electrons_per_atom": 9.3, "centre_eV": -3.52, "lower_mark_eV": -4.9, "upper_mark_eV": -2.0}, "Ge 4s": {"electrons_per_atom": 1.5, "centre_eV": -8.64, "lower_mark_eV": -10.2, "upper_mark_eV": -2.4}, "Ge 4p": {"electrons_per_atom": 3.0, "centre_eV": -3.0, "lower_mark_eV": -5.4, "upper_mark_eV": -0.4}}, "states_at_the_fermi_level_per_eV_per_atom": 0.46, "mean_states_per_eV_per_atom_in_ranges_from_the_fermi_level": {"−1.5 to 0 eV": 0.49, "−0.3 to 0 eV": 0.51, "0 to 0.3 eV": 0.43, "0 to 1.5 eV": 0.4}, "shares_at_the_fermi_level_percent": {"Ge 4p": 46, "Pd 4d": 25, "Sr 4d": 18, "Ge 4s": 4, "the rest": 7}, "states_at_the_fermi_level_per_eV_per_atom_of_its_element": {"Sr 4d": 0.41, "Pd 4d": 0.28, "Ge 4s": 0.05, "Ge 4p": 0.53}}, "structure": {"origin_choice": 2, "cell": {"a": 4.402, "c": 10.221}, "sites": [["Sr", "2c", 0.25, 0.25, 0.2534], ["Pd", "2a", 0.75, 0.25, 0], ["Pd", "2c", 0.25, 0.25, 0.6275], ["Ge", "2b", 0.75, 0.25, 0.5], ["Ge", "2c", 0.25, 0.25, 0.8775]], "relaxed_in": "r²SCAN", "starting_structure": "a calculated one from the Alexandria database"}, "ground_state": {"method": "r²SCAN", "program": "our DFT code", "energy_above_hull_meV_per_atom": 21, "magnetic_order": "none"}, "notes_on_the_results": {"notes": ["Within 1.5 eV of the Fermi level the density of states, per eV and atom and averaged over about 0.1 eV, is highest (0.63) at −0.65 eV. Within 1.5 eV of the Fermi level it is lowest (0.26) at the upper end of that range.", "The remaining notes are on the crystal's structure and ground state.", "The crystal lies 21 meV per atom above another structure of this formula, one from the Materials Project in space group I4/mmm."]}, "run_times": {"this_property": ["Our DFT code, r²SCAN single point with density of states, 2 runs (10 atoms, 256 k-points, 1,575-point k-mesh for the density of states): 19 to 20 s each on 16 vCPUs (AMD EPYC).", "Of these, the runs added for the analysis of the shells (methods run: r²SCAN) used 5.3 vCPU-minutes.", "Of these, the runs added for the analysis of the Fermi level (methods run: r²SCAN) used 5.1 vCPU-minutes.", "A calculation may also rest on runs that weren't added for it."]}}